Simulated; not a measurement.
{"formula": "Cu2ZnGeS4", "space_group": "I-4", "property": "relaxed structure and formation energy", "method": {"name": "r²SCAN", "program": "dft", "known_error": "On compounds other than oxides and halides in our tests, it missed measured formation enthalpies by 0.06 eV per atom and volumes by 1.6% on average. Its competing phases and elements may have used one too. Put on one zero, their energies agreed within 0.13 meV per atom in nine of ten, but about one magnetic run in fifty ended in another state."}, "notes": ["A learned potential took the relaxation's first steps, and DFT finished it. No distortion of lower symmetry was looked for, except any that an order of spins or orbitals brings, so the crystal may be unstable against one.", "The hull is built from a list of measured and predicted phases of these elements, in the same method. Most of those were relaxed by a learned potential and then loosely by DFT, which in a few left the potential's cell as it was.", "In our tests the cohesive energies of 22 transition metals missed by 0.4 eV per atom on average, and a compound carries its elements' errors in proportion.", "A label such as Cu1 counts that element's sites, in the structure's order.", "The formation energy is relative to fcc Cu, hcp Zn, diamond Ge and orthorhombic S₈.", "r²SCAN puts Cu's and Ag's filled d levels too high, so such a compound's gap is typically 0.6 to 1.1 eV too narrow, and can close."], "structure": {"cell": {"a": 5.308, "c": 10.526}, "sites": [["Cu", "2a", 0, 0, 0], ["Cu", "2c", 0, 0.5, 0.25], ["Zn", "2b", 0, 0, 0.5], ["Ge", "2d", 0, 0.5, 0.75], ["S", "8g", 0.2423, 0.2501, 0.8729]], "relaxed_in": "r²SCAN", "before_relaxation": {"source": "a calculated one from the Materials Cloud three-dimensional crystals database, as copied in the data set Massive Atomic Diversity", "space_group": "I-4", "cell": {"a": 5.267, "c": 10.484}, "sites": [["Cu", "2a", 0, 0, 0], ["Cu", "2c", 0, 0.5, 0.25], ["Zn", "2b", 0, 0, 0.5], ["Ge", "2d", 0, 0.5, 0.75], ["S", "8g", 0.2442, 0.2461, 0.8736]]}}, "values": {"formation_energy_eV_per_atom": -0.566, "energy_above_hull_meV_per_atom": 0, "cohesive_energy_eV_per_atom": 3.69, "band_gap_eV": 1.02, "gap_is_direct": true, "least_direct_gap_eV": 1.02, "density_g_per_cm3": 4.41, "volume_Å3_per_atom": 18.53, "magnetic_order": "none", "dimensions_of_bonding": 3, "is_polar": false, "nearest_neighbours_Å": {"Ge–S": 2.26, "Cu–S": 2.28, "Zn–S": 2.33}, "neighbours": {"Cu1": "4 S at 2.28 Å [CuS₄ tetrahedron]", "Cu2": "4 S at 2.30 Å [CuS₄ tetrahedron]", "Zn": "4 S at 2.33 Å [ZnS₄ tetrahedron]", "Ge": "4 S at 2.26 Å [GeS₄ tetrahedron]", "S": "1 Ge at 2.26 Å, 2 Cu at 2.28 and 2.30 Å and 1 Zn at 2.33 Å"}, "shortest_distances_of_other_pairs_Å": {"Cu–Cu": 3.74, "Cu–Zn": 3.74, "Cu–Ge": 3.74, "Zn–Ge": 3.74}, "lowest_mixture_of_other_formulas": [{"formula": "Cu5Ge2S7", "space_group": "C2", "share_of_atoms": 0.7, "formation_energy_eV_per_atom": -0.427, "structure_is_by_analogy": true}, {"formula": "ZnS", "space_group": "F-43m", "share_of_atoms": 0.25, "formation_energy_eV_per_atom": -0.982, "structure_is_from": "the Materials Project"}, {"formula": "GeS2", "space_group": "P2_1/c", "share_of_atoms": 0.037, "formation_energy_eV_per_atom": -0.402, "structure_is_from": "the Materials Project"}, {"formula": "Ge", "share_of_atoms": 0.013}], "energy_above_that_mixture_meV_per_atom": -6}, "measured": ["Measured: band gap 2.07 eV (300 K, optical transmission).", "Measured: band gap 1.85 eV (kesterite, direct).", "Measured: band gap 2.25 eV (single crystal, spectroscopic ellipsometry at room temperature).", "Measured on Cu2ZnGeS4 (orthorhombic, Pmn21): density 4.37 g/cm³.", "Measured on Cu2ZnGeS4 (orthorhombic, Pmn21): density 4.34 g/cm³.", "Measured on Cu2ZnGeS4 (orthorhombic wurtz-stannite, Pmn21): density 4.35 g/cm³ (calculated from X-ray cell)."], "notes_on_the_results": {"notes": ["Through its 4 S, each Cu shares corners with 4 Cu (Cu–S–Cu 109°), 4 Zn and 4 Ge. Through its 4 S, Zn shares corners with 8 Cu and 4 Ge. Through its 4 S, Ge shares corners with 8 Cu and 4 Zn.", "Another structure of this formula, one from the Materials Project in space group I-42m, lies 5 meV per atom above the crystal, which counts as a tie, and has nearly the same volume.", "The relaxed crystal is itself among the listed phases, one from our own calculations.", "No moments survive from a start with parallel spins.", "The band gap is direct, at Γ."]}, "run_times": {"relaxation_and_ground_state": ["r²SCAN single point, 2 runs (8 atoms): 7 s (245 k-points) and 17 s (75 k-points, spin-polarised) on 4 vCPUs (AMD EPYC).", "r²SCAN relaxation (8 atoms, 75 k-points, 4 steps): 5 s on 4 vCPUs (AMD EPYC).", "r²SCAN single point with band energies, 2 runs (8 atoms, 75 k-points): 5 s (bands at 3 k-points) and 9 s (bands at 80 k-points) on 4 vCPUs (AMD EPYC).", "Together these used 2.9 vCPU-minutes."]}}